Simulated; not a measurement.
{"formula": "NiIrCl6", "space_group": "P-31c", "property": "magnetic ground state among collinear orders", "method": {"name": "r²SCAN+U+rVV10 (U = 2.4 eV on Ni)", "program": "The DFT code, and the DFT code for spin–orbit coupling, in r²SCAN's locally collinear form", "known_error": "On oxides and halides with a U in our tests, it told rightly whether a magnet has a net moment or is an antiferromagnet in 158 of 184, missed measured ordered moments by 0.3 μB on average, and gave an order to 10 of 11 that really have none. Its competing phases and elements may have used any of our builds. Put on one zero, their energies agreed within 0.13 meV per atom in nine of ten, but about one magnetic run in fifty ended in another state."}, "notes": ["The moments are spins alone, and a site's is that within a sphere whose radius is about 0.4 of its atom's shortest bond. That holds only a third to three quarters of a 4d or 5d ion's spin.", "The values with spin–orbit coupling rest on a further run, with no atom moved and the spins started along c. All the others leave it out.", "The polarisation is averaged over about 0.1 eV.", "The ground state's two gaps alone don't show whether spin–orbit coupling has inverted the bands.", "The magnetic orders were compared without spin–orbit coupling, which is strong on Ir, and can change which is lowest."], "caution": "Some of these results are doubtful; see the notes after them.", "structure": {"cell": {"a": 5.996, "c": 11.114}, "sites": [["Ni", "2a", 0, 0, 0.25], ["Ir", "2c", "1/3", "2/3", 0.25], ["Cl", "12i", 0.0202, 0.3421, 0.1313]], "relaxed_in": "r²SCAN+U+rVV10 (U = 2.4 eV on Ni)", "starting_structure": "a calculated one, made by putting other elements into a structure from the Materials Project or the Crystallography Open Database and relaxing it with the learned potential PET-OMat"}, "values": {"magnetic_order": "ferrimagnetic", "kind_of_order_is_decided_in_this_method": true, "net_moment_μB_per_formula_unit": 1.0, "magnetisation_T": 0.067, "site_moments_μB": {"Ni": 1.64, "Ir": -0.45}, "spin_polarisation_at_fermi_level_percent": 100, "whole_band_gap_of_the_insulating_spin_eV": 2.68, "with_spin_orbit": {"sizes_of_spin_moments_μB": {"Ni": 1.66, "Ir": 0.21}, "net_spin_moment_μB_per_formula_unit": 1.55}, "without_it_on_the_same_k_points": {"sizes_of_spin_moments_μB": {"Ni": 1.65, "Ir": 0.45}, "net_spin_moment_μB_per_formula_unit": 1.0}, "list_of_orders": [{"order": "the ground state's order (spins opposed in all of the Ir–Ni pairs at 3.47 Å and none of the Ni–Ni pairs at 5.59 Å)", "energy_meV_per_magnetic_atom": -23}, {"order": "spins opposed in all of the Ir–Ni pairs at 3.47 Å and half of the Ni–Ni pairs at 5.59 Å", "energy_meV_per_magnetic_atom": -15.5}, {"order": "spins opposed in 2/3 of the Ir–Ni pairs at 3.47 Å and all of the Ni–Ni pairs at 5.59 Å (0.3 μB on Ir)", "energy_meV_per_magnetic_atom": -11.7}, {"order": "parallel spins", "energy_meV_per_magnetic_atom": 0}]}, "ground_state": {"method": "r²SCAN+U+rVV10", "program": "The DFT code, and the DFT code for spin–orbit coupling, in r²SCAN's locally collinear form", "energy_above_hull_meV_per_atom": 0}, "notes_on_the_results": {"notes": ["By their coarse meshes of k-points, the list's energies can be several meV off.", "Spins are opposed in all of the Ir–Ni pairs at 3.46 Å.", "This is the lowest state found from 24 collinear starts. The list's distances and energies, per Ni or Ir atom, are from rougher runs with fewer k-points, on the structure relaxed from parallel spins. With the two compared states relaxed and with the full k-points, this state lies 23 meV per Ni or Ir atom below parallel spins. The list leaves out further states, from −11.5 up.", "The Ir ions lie on a symmetry axis and, by a rough count from the net moment, may have their d level partly filled. Uniform strains that split it led to no clearly lower state, but no run started from a Jahn–Teller distortion that alternates from ion to ion. So r²SCAN+U+rVV10 could have missed a gap that needs such a distortion, or an order of the orbitals or charges.", "The electrons with a U may settle in several states, and this is the lowest that a search found in this cell.", "It is a half-metal, with its gap in the minority spin.", "The crystal comes out as a metal with its U, which suits insulators: a U favours moments, and an order of charges or orbitals that would open a gap can be missed.", "That build's U acts on slightly different orbitals, and its runs started from the ground state's moments, but not from its filling of the orbitals. The run with the coupling has a gap of 0.23 eV, and the ground state has none without it, where one under 0.05 eV counts as none. Of the run without the coupling, the DFT code warned, as it usually does for a metal with a U, that a state with another order of spins, orbitals or charges may be lower and have a gap.", "With spin–orbit coupling, Ir's spin density can point many ways within each atom, and r²SCAN has no unique form for that. The run with it takes the locally collinear form, which follows the spin's direction at each point. The gap and Ir's spin can depend strongly on that choice, and on the code. The projected form, which is the DFT code's default and takes only the spin along one axis, tends to give narrower gaps, and the multicollinear form wider ones. None is known to be the most accurate.", "The integral of the spin density's size, whatever its direction, is 2.83 μB per formula unit with the coupling and 2.67 without it."]}}